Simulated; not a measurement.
{"material": "amorphous InGaZnO₄", "defect": "interstitial Ag", "method": "These results are calculated by density functional theory, in the hybrid HSE06 unless a key names another functional. The film is modelled by 6 periodic cells, with no surface, which were chosen from 8 for a low energy and a wide gap. First the learned potential PET-MAD-S 1.6 quenched them from the melt at about 60 K/ps, with springs to keep hot anions from pairing. r²SCAN then aged each by keeping whichever of over 100 local disturbances lowered it, and r²SCAN+rVV10 relaxed it to zero stress. Plain r²SCAN then relaxed its atoms once more. Each site is a random hollow of a cell. The film only relaxes about the defect, and isn't melted or annealed with it, so an impurity that was there during growth may be bonded otherwise. The search can move the defect by a bond or more, and to another place at each charge. Our plane-wave PAW DFT code relaxed each charge at fixed volume and spin, first in r²SCAN (500 eV) from distorted starts and from the neighbouring charges' structures, and then in HSE06 (450 eV) from the best of those, and at some sites also from the bond that two holes make in the cell with nothing added, at the k-point (¼, ¼, ¼), with Γ too for the band edges. Spin–orbit coupling and zero-point motion are left out. Charged cells have Kumagai and Oba's correction, and vertical levels that of Gake et al., both in our own code, with the film's dielectric constants from perturbation theory in r²SCAN, at Γ in one to three of its cells. A carrier that is trapped away from the defect gets a point charge of its own, even in a neutral cell. Where such a neutral has one pair and no spin, the defect's point charge is shifted by the dipole of the ions' moves. With a distant carrier the correction is rough, and can be off by more than the error stated below.", "known_error": "In our tests, mostly on vacancies, H and main-group guests in oxides and nitrides, a site's thermodynamic level in HSE06 moved by 0.05 eV in VASP at the same structures (root mean square), by 0.2 in a cell four times as large, and by 0.2 with 60% more starts, which moved a mean of six sites by 0.1. Most hardly moved, and a few by 1 eV or more. Those starts moved HSE06's vertical levels by 0.4 eV, and formation energies in both HSE06 and r²SCAN by 0.2, apart from two sites in Si₃N₄. Where we compared them, HSE06's gaps of such cells lay from about 1.5 eV under measured ones (SiO₂ and AlN) to about 1 over (Nb₂O₅), so whether a level near an edge is in a real film's gap isn't settled.", "check_against_measurements": "In HSE06, eleven vertical levels in amorphous oxides were 0.9 eV from measured absorption, photoemission and detrapping energies (root mean square), which misses our bar of 0.6, though an absorption also has the attraction that these leave out. The error in a change was 1.2 eV, against 2.1 for predicting none. HSE06's thermodynamic levels in two silicate glasses failed against redox potentials in melts: under 80% of pairs were in order, and changes were worse than predicting none. A melt compensates each charge and these cells don't, and the errors follow the defect's charge, by about 1 eV for each unit.", "definitions": "A level is the Fermi level at which two relaxed charges are equal in energy, whatever barrier lies between them. A vertical level keeps the atoms of its first charge, and has no attraction between electron and hole. Each method's edges are its own highest filled and lowest empty levels of the same cell with nothing added. They can be tail states, and they and the film's own traps can lie on the miscoordinated atoms that a fast quench leaves. U is the level at which a charge gains an electron less that at which it loses one. It is given only at sites where every carrier is on or beside the defect, and the spin on the Ag changes in both steps with no bond between anions made or broken, so its mean needn't be the difference of the mean levels. A carrier counts as spread if under about half of it lies in a sphere of 15 atoms' volume. So small a cell can't hold a shallow, hydrogen-like state. A state with no unpaired electron is spin-restricted. Each method has its own state of each charge, which is the lowest that it found before any correction, except that one with a spread carrier has to be 0.7 eV lower to count, and one with a carrier trapped elsewhere 0.5 eV. Charges that weren't tried can be lower, as the film itself can trap further carriers. A bond is any contact within 0.45 Å of the covalent radii's sum that no third atom bridges at over 80°. But two cations, or two anions, that have two N or O neighbours in common count as bonded only if they share a filled orbital near the gap. Formation energies have the Fermi level at the method's own valence edge, and exchange atoms with fcc Ag. They leave out what the glass itself gained, where undoing the defect shows a gain. If the Ag held all the change, its formal valence would be the charge.", "charges_tried": ["+3", "+2", "+1", "0", "−1"], "sites": 6, "levels": [{"charges": "+3/+2", "above_valence_edge_in_hse06_ev": null, "below_conduction_edge_in_hse06_ev": null, "above_valence_edge_by_site_in_hse06_ev": [null, 0.51, 0.53, 0.91, 0.38, 1.06], "above_valence_edge_where_all_carriers_are_on_or_beside_the_defect_in_hse06_ev": null, "above_valence_edge_in_r2scan_ev": null, "notes_on_hse06": ["At 1 of the 6 sites there is no value, as at charge +3 two holes may do better in the bond that they make in the cell with nothing added, which the search didn't settle.", "At 1 of the 6 sites a carrier lies mainly on the film's atoms beyond the defect's first neighbours at charge +3, in a trap that the film has anyway or that the defect made."]}, {"charges": "+2/+1", "above_valence_edge_in_hse06_ev": {"mean": 0.85, "standard_deviation": 0.4, "sites": 6}, "below_conduction_edge_in_hse06_ev": {"mean": 1.84, "standard_deviation": 0.39, "sites": 6}, "above_valence_edge_by_site_in_hse06_ev": [0.49, 0.83, 0.45, 1.05, 0.76, 1.54], "above_valence_edge_in_r2scan_ev": {"mean": 0.17, "standard_deviation": 0.34, "sites": 6}}, {"charges": "+1/0", "above_valence_edge_in_hse06_ev": null, "below_conduction_edge_in_hse06_ev": null, "above_valence_edge_by_site_in_hse06_ev": [null, null, null, null, null, null], "notes_on_hse06": ["At all 6 sites there is no value, as a carrier is spread over the cell at charge 0."]}, {"charges": "0/−1", "above_valence_edge_in_hse06_ev": null, "below_conduction_edge_in_hse06_ev": null, "above_valence_edge_by_site_in_hse06_ev": [null, null, null, null, null, null], "notes_on_hse06": ["At 5 of the 6 sites there is no value, as a carrier is spread over the cell at charge 0 and −1.", "At 1 of the 6 sites there is no value, as a carrier is spread over the cell at charge 0."]}, {"charges": "+3/+1", "above_valence_edge_in_hse06_ev": null, "below_conduction_edge_in_hse06_ev": null, "above_valence_edge_by_site_in_hse06_ev": [null, 0.67, 0.49, 0.98, 0.57, 1.3], "above_valence_edge_where_all_carriers_are_on_or_beside_the_defect_in_hse06_ev": null, "above_valence_edge_in_r2scan_ev": null, "notes_on_hse06": ["At 1 of the 6 sites there is no value, as at charge +3 two holes may do better in the bond that they make in the cell with nothing added, which the search didn't settle.", "At 1 of the 6 sites a carrier lies mainly on the film's atoms beyond the defect's first neighbours at charge +3, in a trap that the film has anyway or that the defect made."]}, {"charges": "+1/−1", "above_valence_edge_in_hse06_ev": {"mean": 2.86, "sites": 1}, "below_conduction_edge_in_hse06_ev": {"mean": -0.36, "sites": 1}, "above_valence_edge_by_site_in_hse06_ev": [null, null, null, null, 2.86, null], "notes_on_hse06": ["At 5 of the 6 sites there is no value, as a carrier is spread over the cell at charge −1.", "At 1 of the 6 sites it lies above the conduction edge, so charge −1 is at best metastable."]}], "vertical_levels": [{"from_charge": "+3", "to_charge": "+2", "above_valence_edge_in_hse06_ev": null, "below_conduction_edge_in_hse06_ev": null, "above_valence_edge_by_site_in_hse06_ev": [null, 1.97, null, 2.44, null, 2.24], "notes_on_hse06": ["At 3 of the 6 sites there is no value, as a carrier lay away from the defect, the orbital nearest the gap wasn't the defect's, the changed state wasn't found on it, a calculation failed, or a relaxed state is in doubt. Any mean leaves such sites out."]}, {"from_charge": "+2", "to_charge": "+3", "above_valence_edge_in_hse06_ev": {"mean": -0.61, "standard_deviation": 0.3, "sites": 4}, "below_conduction_edge_in_hse06_ev": {"mean": 3.28, "standard_deviation": 0.19, "sites": 4}, "above_valence_edge_by_site_in_hse06_ev": [null, -0.85, null, -0.5, -0.86, -0.25], "notes_on_hse06": ["At 2 of the 6 sites there is no value, as a carrier lay away from the defect, the orbital nearest the gap wasn't the defect's, the changed state wasn't found on it, a calculation failed, or a relaxed state is in doubt. Any mean leaves such sites out.", "At 4 of the 6 sites it lies within the valence band."]}, {"from_charge": "+2", "to_charge": "+1", "above_valence_edge_in_hse06_ev": {"mean": 2.22, "standard_deviation": 0.43, "sites": 6}, "below_conduction_edge_in_hse06_ev": {"mean": 0.47, "standard_deviation": 0.38, "sites": 6}, "above_valence_edge_by_site_in_hse06_ev": [1.98, 2.04, 1.92, 2.46, 1.89, 2.99], "notes_on_hse06": ["At 1 of the 6 sites it lies within the conduction band."]}, {"from_charge": "+1", "to_charge": "+2", "above_valence_edge_in_hse06_ev": {"mean": -0.39, "standard_deviation": 0.11, "sites": 5}, "below_conduction_edge_in_hse06_ev": {"mean": 3.07, "standard_deviation": 0.13, "sites": 5}, "above_valence_edge_by_site_in_hse06_ev": [null, -0.25, -0.37, -0.35, -0.54, -0.44], "notes_on_hse06": ["At 1 of the 6 sites there is no value, as a carrier lay away from the defect, the orbital nearest the gap wasn't the defect's, the changed state wasn't found on it, or a calculation failed. Any mean leaves such sites out.", "At 5 of the 6 sites it lies within the valence band."]}], "u_by_charge_in_hse06_ev": {"+2": null}, "states_in_hse06": [{"charge": "+3", "sites_by_where_its_carriers_lie": null, "sites_where_it_is_the_lowest_of_the_charges_tried_somewhere_in_the_gap": 5, "sites_where_the_lowest_charge_is_unknown_as_one_has_no_energy": 1, "sites_by_unpaired_electrons": null, "sites_with_a_new_bond_between_anions": null, "bonds_of_the_added_Ag": null, "formation_energy_in_r2scan_ev": null}, {"charge": "+2", "sites_by_where_its_carriers_lie": {"on or beside the defect": 6}, "sites_where_it_is_the_lowest_of_the_charges_tried_somewhere_in_the_gap": 4, "sites_where_the_lowest_charge_is_unknown_as_one_has_no_energy": 1, "sites_by_unpaired_electrons": {"1": 6}, "sites_by_element_with_most_spin": {"Ag": 6}, "spin_on_the_added_Ag_where_the_state_has_unpaired_electrons": {"mean": 0.44, "standard_deviation": 0.03, "sites": 6}, "bonds_of_the_added_Ag": {"O": {"mean_number": 3.7, "mean_length_angstrom": 2.16}, "Zn": {"mean_number": 0.2, "mean_length_angstrom": 3.01}}, "formation_energy_in_r2scan_ev": {"mean": -0.55, "standard_deviation": 0.6, "sites": 6}}, {"charge": "+1", "sites_by_where_its_carriers_lie": {"on or beside the defect": 6}, "sites_where_it_is_the_lowest_of_the_charges_tried_somewhere_in_the_gap": 5, "sites_where_the_lowest_charge_is_unknown_as_one_has_no_energy": 1, "sites_by_unpaired_electrons": {"0": 6}, "bonds_of_the_added_Ag": {"O": {"mean_number": 2.8, "mean_length_angstrom": 2.3}, "Zn": {"mean_number": 1.0, "mean_length_angstrom": 2.79}, "In": {"mean_number": 0.5, "mean_length_angstrom": 3.03}}, "formation_energy_in_r2scan_ev": {"mean": -0.38, "standard_deviation": 0.37, "sites": 6}}, {"charge": "0", "sites_by_where_its_carriers_lie": {"some spread over the cell": 6}, "sites_where_it_is_the_lowest_of_the_charges_tried_somewhere_in_the_gap": 0, "sites_where_the_lowest_charge_is_unknown_as_one_has_no_energy": 1}, {"charge": "−1", "sites_by_where_its_carriers_lie": {"some spread over the cell": 5, "on or beside the defect": 1}, "sites_where_it_is_the_lowest_of_the_charges_tried_somewhere_in_the_gap": 0, "sites_where_the_lowest_charge_is_unknown_as_one_has_no_energy": 1, "sites_by_unpaired_electrons": {"0": 1}, "bonds_of_the_added_Ag": {"O": {"mean_number": 2.0, "mean_length_angstrom": 2.34}, "In": {"mean_number": 2.0, "mean_length_angstrom": 3.04}, "Zn": {"mean_number": 1.0, "mean_length_angstrom": 2.62}}}], "film": {"cells": 6, "atoms_in_a_cell": {"Ga": 15, "In": 15, "O": 60, "Zn": 15}, "atoms_of_all_its_cells_by_number_of_bonds_in_r2scan": {"Ga": {"4": 48, "5": 37, "6": 5}, "In": {"5": 43, "6": 47}, "O": {"2": 1, "3": 147, "4": 210, "5": 2}, "Zn": {"3": 1, "4": 60, "5": 28, "6": 1}}, "density_in_r2scan_rvv10_g_per_cm3": 6.09, "static_dielectric_constant_in_r2scan": 12.78, "electronic_dielectric_constant_in_r2scan": 4.14, "gap_in_hse06_ev": 2.69, "gap_in_r2scan_ev": 1.5, "cells_found_to_trap_one_hole_stably_with_nothing_added_in_hse06": "6 of 6", "level_of_that_hole_above_valence_edge_in_hse06_ev": {"mean": 0.62, "standard_deviation": 0.11, "sites": 6}, "cells_found_to_trap_one_electron_stably_with_nothing_added_in_hse06": "0 of 6"}, "run_times": ["a batch of r²SCAN relaxations in our DFT code, 159 runs (105 to 106 atoms): 16 to 974 s each on 16 vCPUs (AMD EPYC, Intel Xeon).", "a batch of r²SCAN single points in our DFT code, 6 runs (105 atoms): 10 to 14 s each on 16 vCPUs (AMD EPYC).", "a batch of HSE06 relaxations in our DFT code, 46 runs (105 to 106 atoms): 75 to 895 s each on 16 vCPUs (AMD EPYC).", "a batch of HSE06 single points in our DFT code, 12 runs (105 to 106 atoms): 35 to 752 s each on 16 vCPUs (AMD EPYC).", "a further HSE06 relaxation in our DFT code, 2 runs (106 atoms): 307 to 577 s each on 16 vCPUs (Intel Xeon).", "a further r²SCAN relaxation in our DFT code (106 atoms): 57 s on 16 vCPUs (Intel Xeon)."]}